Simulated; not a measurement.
{"formula": "C2H2Cl2Cu2N3", "space_group": "Pnna", "property": "band gap", "method": {"name": "HSE06, without phonons or spin–orbit coupling", "program": "dft", "known_error": "In our tests on 44 magnetic insulators of 3d metals, HSE06 missed the measured gap, mostly an edge of absorption, by 0.7 eV on average, and was usually too wide."}, "notes": ["The least direct gap is taken within one spin.", "Coordinates of k are in the reciprocal axes of the conventional cell.", "The remaining notes are on the crystal's structure and ground state.", "r²SCAN binds monovalent Cu in halides too weakly against divalent Cu and the metal, by 0.3 to 0.5 eV for each Cu atom in our tests against measurement. So it makes the real CuCl, CuBr and CuI unstable, and halides with less Cu too stable.", "r²SCAN+rVV10 can choose the wrong magnetic order, or give one to a crystal that really has none."], "caution": "The crystal's structure or ground state is in some doubt; see the notes after the results.", "structure": {"cell": {"a": 6.747, "b": 6.928, "c": 12.105}, "sites": [["Cu", "4a", 0, 0, 0], ["Cu", "4c", 0.25, 0, 0.4668], ["C", "8e", 0.0932, 0.0089, 0.2399], ["N", "4c", 0.25, 0, 0.3087], ["N", "8e", 0.1494, 0.0055, 0.1354], ["H", "8e", 0.0591, 0.5174, 0.7663], ["Cl", "8e", 0.2111, 0.2491, 0.9217]], "relaxed_in": "r²SCAN+rVV10", "starting_structure": "a measured one from the Crystallography Open Database"}, "values": {"band_gap_eV": 1.64, "gap_type": "indirect", "valence_top_at": "zone-boundary point k = (0.5, 0, 0)", "conduction_bottom_at": "Γ", "least_direct_gap_eV": 1.71, "least_direct_gap_at": "Γ", "sizes_of_the_largest_moments_within_atomic_spheres_μB": {"Cu": 0.68}}, "ground_state": {"method": "r²SCAN+rVV10", "program": "dft", "energy_above_hull_meV_per_atom": 143, "band_gap_eV": 0.36, "magnetic_order": "ferromagnetic", "kind_of_order_is_decided_in_this_method": false}, "notes_on_the_results": {"notes": ["Both edges belong to the minority spin.", "The remaining notes are on the crystal's structure and ground state.", "The magnetic order is undecided, since the lowest states are too close to rank with confidence."]}, "run_times": {"this_property": ["HSE06 single point with band energies (44 atoms, 18 k-points, bands at 7 k-points, spin-polarised): 61 s on 32 vCPUs (AMD EPYC)."]}}